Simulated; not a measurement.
{"formula": "HgZnTe2", "space_group": "P-4m2", "property": "band gap under pressure", "method": {"name": "r²SCAN+rVV10, from cells of slightly less and more volume with the shape and atoms relaxed, at 0 K", "program": "dft", "known_error": "In our tests of r²SCAN on nine mostly stiff crystals without moments, the gap's dE/d ln V was on average 1.0 eV from the measured one and its dE/dP 7 meV per GPa, though a soft crystal's error per GPa can be many times that."}, "notes": ["The remaining notes are on the crystal's structure and ground state.", "The ground state's two gaps alone don't show whether spin–orbit coupling has inverted the bands.", "Without spin–orbit coupling, a narrow gap in r²SCAN+rVV10 of a compound of Sb, Te, Hg or Tl can be too wide as well as too narrow.", "With spin–orbit coupling a gap in r²SCAN+rVV10 is usually too narrow, unless the bands are inverted, so it needn't be nearer the real one than the gap without."], "caution": "Some of these results are doubtful; see the notes after them.", "values": {"gap_slope_with_pressure_meV_per_GPa": 72.6, "gap_slope_with_log_volume_eV": -3.46, "least_direct_gap_slope_with_log_volume_eV": -3.46, "hydrostatic_bulk_modulus_GPa": 47.7}, "structure": {"cell": {"a": 4.439, "c": 6.341}, "sites": [["Hg", "1a", 0, 0, 0], ["Zn", "1c", 0.5, 0.5, 0.5], ["Te", "2g", 0, 0.5, 0.2717]], "relaxed_in": "r²SCAN+rVV10", "starting_structure": "a calculated one from the Materials Project"}, "ground_state": {"method": "r²SCAN+rVV10", "program": "dft", "energy_above_hull_meV_per_atom": 11, "band_gap_eV": 0.51, "band_gap_with_spin_orbit_eV": 0.26, "magnetic_order": "none"}, "notes_on_the_results": {"notes": ["With 2% less and more volume (steps of 0.02 in ln V), and the shape and atoms relaxed, the pressure changes by +1.00 and −0.91 GPa, which is a bulk modulus of 47.7 GPa. Each 1% of volume changes a by 0.34% and c by 0.32%.", "The r²SCAN+rVV10 gap changes by +70 meV when squeezed and by −69 meV when stretched, so dE/d ln V is −3.46 eV and dE/dP is 72.6 meV per GPa.", "The gap stays direct, so the least direct gap has nearly the same slope.", "Spin–orbit coupling may invert the bands, and these values, which leave it out, could then be far off.", "The remaining notes are on the crystal's structure and ground state.", "Another structure of this formula, one built by analogy in space group I-42d, lies 8 meV per atom below the crystal."]}, "run_times": {"this_property": ["r²SCAN+rVV10 relaxation in a fixed cell, 5 runs (4 atoms, 294 k-points): from 11 s (1 step) to 23 s (3 steps) on 4 vCPUs, summing to 74 s.", "r²SCAN+rVV10 single point with band energies, 3 runs (4 atoms, 245 k-points, bands at 42 k-points): 11 s each on 4 vCPUs (AMD EPYC), summing to 33 s.", "Together these used 7.1 vCPU-minutes."]}}